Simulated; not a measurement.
{"material": "amorphous Al₈₆Hf₁₄ oxynitride with 26% N", "family": "amorphous high-κ oxides", "design": {"base": "Al", "second": "Hf", "second_percent": 14, "third": null, "third_percent": 0, "fourth": null, "fourth_percent": 0, "nitrogen": 26}, "nominal_atomic_percent": {"Al": 35.99, "Hf": 5.86, "N": 15.12, "O": 43.03}, "method": "One cell of this glass, which learned potentials quenched from the melt and DFT then relaxed. One cell's values scatter about the glass's. Springs kept the hot anions from pairing. So fast a quench leaves more disorder than a real glass has, and the composition may really crystallise or unmix. VASP then calculated the cells in r²SCAN+rVV10 at one k-point, without spin. A cell counts as relaxed if no force is over 0.15 eV/Å. A learned potential proposes how the ions follow a strain or a field, and directions in which it slides are pinned. That can leave one cell's modulus a fifth too high. The moduli are Voigt's averages, an upper bound. Neighbours are counted within 1.32 times the cation's usual distance to its three nearest anions, and their means are over the cations. The mean bond length averages each kind of bond's median. The formation energy is from the elements' crystals and molecules, whose runs had their own cutoff and k-meshes, with no correction. The electrons' responses are plain r²SCAN's. The spectrum is of independent electrons on a finer mesh, with the empty bands raised by HSE06's shift. Tauc's line is fitted where α is 30,000 to 200,000 per cm, and no gap is given where it ends well below the cells' lowest transitions. The index is at 633 nm, from ε∞ in a finite field, with that spectrum's dispersion.", "check_against_measurements": {"summary": "Against measurements on dense films and bulk glasses of oxides and oxynitrides, this method's mean error, and its root-mean-square error in a change, were: density 1% low and 5% (45 cases); Young's modulus 18% low and 21% (29 cases); index 1% high and 3% (34 cases); dielectric constant κ 3% low and 37% (76 cases); Tauc gap 13% low and 23% (31 cases, and 1 with no value). Over amorphous materials of all sorts, they were 1% high and 2% for 50 bond lengths, and 1% high and 13% for 53 coordination numbers. No formation energy or thermal conductivity was compared.", "properties": {"density": {"bar": "met", "least_change_taken_as_resolved": "12%"}, "Young's modulus": {"bar": "missed, with an error in a change of 21% (23% among films), against a bar of 11% and 64% for predicting no change", "least_change_taken_as_resolved": "26%"}, "refractive index": {"bar": "missed, with an error in a change of 4.1% among films, against a bar of 3.5% and 19% for predicting no change", "least_change_taken_as_resolved": "7%"}, "dielectric constant κ": {"bar": "missed, with an error in a change of 37% (45% among films), against a bar of 15% and 90% for predicting no change", "least_change_taken_as_resolved": "57%"}, "Tauc gap": {"bar": "missed, with an error in a change of 23%, against a bar of 9% and 39% for predicting no change", "least_change_taken_as_resolved": "26%"}, "mean bond length": {"bar": "missed, with an error in a change of 2.7% among films, against a bar of 2% and 22% for predicting no change", "least_change_taken_as_resolved": "4%"}, "mean coordination number": {"bar": "missed, with an error in a change of 13% (15% among films), against a bar of 10% and 69% for predicting no change", "least_change_taken_as_resolved": "17%"}}}, "atoms_in_the_cell": {"Al": 35, "Hf": 6, "N": 15, "O": 42}, "density_g_per_cm3": 4.498, "youngs_modulus_gpa": 183.928, "mean_coordination": 4.756, "mean_bond_length_angstrom": 1.897, "formation_energy_ev_per_atom": -2.761, "static_dielectric_constant": 11.882, "refractive_index": 1.902, "tauc_gap_ev": 4.045, "bulk_modulus_gpa": 147.313, "shear_modulus_gpa": 71.184, "electronic_dielectric_constant": 3.519, "hse06_gap_between_levels_at_gamma_ev": 4.201, "failures": [], "structure_from_the_learned_potential": {"cubic_cell_side_angstrom": 10.236, "positions_angstrom": {"Al": [[2.474, 0.01, 3.283], [7.745, 5.098, 6.724], [1.374, 5.236, 4.291], [9.245, 6.23, 9.433], [5.868, 3.999, 3.763], [4.408, 6.043, 1.939], [4.042, 0.234, 0.099], [7.699, 9.451, 2.775], [4.95, 5.709, 7.771], [1.617, 5.559, 7.314], [5.382, 1.476, 3.479], [5.234, 3.487, 0.686], [7.078, 2.92, 8.689], [3.197, 2.466, 5.226], [9.685, 7.678, 7.074], [9.591, 0.8, 7.893], [5.174, 8.357, 5.558], [7.79, 3.838, 1.118], [3.866, 0.219, 7.177], [6.746, 0.744, 0.763], [9.933, 7.094, 2.255], [2.294, 8.067, 5.34], [0.796, 2.471, 3.567], [6.266, 6.707, 0.205], [7.838, 7.399, 4.513], [8.611, 8.874, 9.746], [0.238, 2.94, 6.292], [5.531, 2.853, 6.396], [9.939, 9.807, 5.232], [6.459, 0.039, 8.092], [8.248, 1.747, 4.692], [4.858, 8.924, 2.601], [8.738, 4.573, 4.196], [2.217, 8.212, 1.184], [4.201, 5.684, 4.974]], "Hf": [[2.012, 5.504, 0.159], [2.897, 2.676, 1.815], [10.082, 0.653, 1.116], [10.114, 3.36, 9.487], [1.623, 8.841, 8.281], [2.815, 2.746, 8.639]], "N": [[8.275, 9.921, 1.005], [1.654, 3.456, 0.236], [6.521, 2.328, 4.725], [1.356, 1.259, 2.371], [4.81, 6.746, 6.275], [3.808, 1.995, 6.923], [4.421, 3.899, 5.174], [1.275, 7.264, 6.824], [0.911, 2.406, 7.927], [3.362, 9.553, 1.613], [6.071, 0.129, 2.43], [6.736, 2.537, 0.254], [3.606, 1.351, 3.809], [6.294, 4.285, 7.556], [3.946, 2.087, 0.115]], "O": [[6.502, 8.502, 4.362], [1.286, 9.319, 4.409], [0.283, 0.173, 9.485], [9.013, 8.232, 5.523], [0.163, 9.621, 7.022], [8.493, 4.609, 9.84], [1.402, 2.128, 5.172], [10.049, 5.809, 3.657], [2.595, 6.427, 4.543], [3.79, 4.643, 0.982], [9.342, 2.536, 1.037], [9.925, 7.934, 8.925], [8.605, 6.335, 7.608], [0.582, 8.596, 1.752], [5.148, 6.671, 9.17], [7.585, 5.751, 5.037], [2.228, 7.581, 9.748], [0.558, 5.281, 8.754], [9.304, 1.276, 6.061], [5.735, 10.118, 9.748], [8.777, 0.195, 3.858], [2.846, 9.216, 6.582], [1.8, 3.912, 3.2], [8.688, 2.202, 8.563], [6.357, 1.698, 7.616], [5.411, 9.604, 6.852], [8.4, 7.752, 2.862], [1.209, 4.535, 5.932], [5.379, 7.516, 1.58], [7.559, 4.263, 2.876], [7.884, 7.295, 10.15], [2.692, 6.638, 1.841], [3.108, 4.861, 8.218], [5.085, 3.005, 2.443], [8.934, 3.946, 6.038], [3.934, 8.702, 4.205], [9.4, 2.893, 3.881], [5.123, 5.649, 3.452], [8.108, 9.793, 8.302], [0.087, 6.091, 0.847], [6.229, 5.04, 0.855], [3.141, 10.218, 8.828]]}}, "structure_relaxed_by_dft": {"cubic_cell_side_angstrom": 10.227, "positions_angstrom": {"Al": [[2.476, 10.221, 3.299], [7.741, 5.093, 6.728], [1.375, 5.228, 4.281], [9.259, 6.225, 9.429], [5.862, 4.005, 3.77], [4.465, 6.019, 1.895], [4.032, 0.229, 0.09], [7.671, 9.429, 2.779], [4.94, 5.723, 7.759], [1.614, 5.542, 7.316], [5.375, 1.479, 3.487], [5.228, 3.479, 0.694], [7.065, 2.923, 8.685], [3.181, 2.479, 5.211], [9.682, 7.671, 7.07], [9.601, 0.817, 7.888], [5.162, 8.372, 5.541], [7.794, 3.831, 1.129], [3.853, 0.233, 7.161], [6.734, 0.741, 0.759], [9.917, 7.083, 2.245], [2.287, 8.046, 5.346], [0.786, 2.461, 3.556], [6.29, 6.725, 0.196], [7.833, 7.391, 4.513], [8.643, 8.886, 9.73], [0.236, 2.932, 6.286], [5.514, 2.86, 6.396], [9.932, 9.801, 5.23], [6.455, 0.04, 8.077], [8.238, 1.741, 4.691], [4.844, 8.923, 2.578], [8.727, 4.566, 4.195], [2.215, 8.195, 1.171], [4.193, 5.693, 4.952]], "Hf": [[2.04, 5.482, 0.152], [2.915, 2.652, 1.84], [10.062, 0.624, 1.157], [10.097, 3.345, 9.503], [1.625, 8.835, 8.271], [2.799, 2.696, 8.65]], "N": [[8.247, 9.902, 1.012], [1.664, 3.434, 0.229], [6.512, 2.337, 4.727], [1.357, 1.239, 2.382], [4.791, 6.758, 6.261], [3.797, 2.013, 6.907], [4.413, 3.905, 5.165], [1.274, 7.247, 6.811], [0.894, 2.366, 7.928], [3.348, 9.553, 1.602], [6.056, 0.137, 2.428], [6.736, 2.54, 0.262], [3.596, 1.362, 3.799], [6.275, 4.292, 7.558], [3.965, 2.076, 0.132]], "O": [[6.509, 8.51, 4.363], [1.28, 9.293, 4.413], [0.246, 0.152, 9.503], [9.011, 8.222, 5.52], [0.168, 9.617, 7.018], [8.481, 4.616, 9.853], [1.393, 2.127, 5.164], [10.036, 5.798, 3.65], [2.586, 6.43, 4.526], [3.784, 4.611, 0.988], [9.323, 2.524, 1.059], [9.941, 7.921, 8.912], [8.602, 6.33, 7.609], [0.572, 8.585, 1.736], [5.16, 6.683, 9.157], [7.577, 5.744, 5.038], [2.236, 7.574, 9.721], [0.552, 5.254, 8.749], [9.289, 1.266, 6.053], [5.722, 10.112, 9.727], [8.776, 0.192, 3.845], [2.85, 9.201, 6.579], [1.799, 3.904, 3.192], [8.67, 2.212, 8.542], [6.331, 1.704, 7.621], [5.402, 9.615, 6.831], [8.391, 7.735, 2.861], [1.217, 4.526, 5.924], [5.404, 7.529, 1.572], [7.549, 4.264, 2.874], [7.909, 7.299, 10.139], [2.737, 6.631, 1.809], [3.099, 4.858, 8.233], [5.084, 3.004, 2.453], [8.929, 3.945, 6.038], [3.93, 8.713, 4.184], [9.388, 2.892, 3.887], [5.124, 5.649, 3.442], [8.106, 9.789, 8.288], [0.102, 6.088, 0.84], [6.189, 5.063, 0.867], [3.097, 0.049, 8.811]]}}, "run_times": ["melt and quench on the learned potential PET-MAD-S 1.6 (with VASP's single points, to correct its pressure), 6 runs (98 to 103 atoms): 4,497 to 4,785 s each on 4 vCPUs (AMD EPYC).", "r²SCAN+rVV10 relaxation in VASP, 6 runs (98 to 103 atoms): 131 to 346 s each on 16 vCPUs (AMD EPYC, Intel Xeon).", "r²SCAN response to a field in VASP, 4 runs (98 to 100 atoms): 561 to 904 s each on 16 vCPUs (AMD EPYC, Intel Xeon).", "r²SCAN+rVV10 force constants in VASP, 4 runs (98 to 100 atoms): 369 to 542 s each on 16 vCPUs (AMD EPYC, Intel Xeon).", "r²SCAN+rVV10 elastic constants in VASP, 6 runs (98 to 103 atoms): 464 to 977 s each on 16 vCPUs (AMD EPYC, Intel Xeon).", "HSE06 levels in VASP, 4 runs (98 to 100 atoms): 99 to 140 s each on 16 vCPUs (AMD EPYC, Intel Xeon).", "r²SCAN optical spectrum in VASP, 4 runs (98 to 100 atoms): 264 to 333 s each on 16 vCPUs (Intel Xeon)."]}